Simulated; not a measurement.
{"formula": "BaCu2Se2", "space_group": "Pnma", "property": "point defect", "of": {"defect": "N on Se's site", "site": ["Se", "4c", 0.341, 0.25, 0.4608]}, "method": {"name": "r²SCAN supercell at one k-point, searched from several starting structures in PBEsol, corrected for its size, and set against HSE06's band edges", "program": "VASP 6.6.1, with our DFT code for the band edges and the permittivity, and pydefect 0.10.1 for the correction", "known_error": "Twenty-four acceptors' levels were 0.26 eV from measured ones on average, and mostly too deep; formation energies were 0.5 eV off for Schottky and Frenkel pairs, nearly all in halides, and a like calculation of neutral oxygen vacancies was 0.8 eV off."}, "notes": ["Charges from +1 to −1 were calculated, in a supercell of 60 atoms whose images lie 9.6 Å apart. There, at one mean-value k-point, away from Γ, VASP relaxed nine defect structures with PBEsol, and then, with r²SCAN, the best at each charge that the defect held. A relaxation stops, often at its first step in the second functional, once it is predicted to gain under 4 meV more in the first or 8 meV in the second, and that gain is counted. One that runs out of steps may have up to 50 meV left. The size correction (after Kumagai and Oba) uses a static permittivity of 15.8 to 17.5 by axis. Of two sites it is on the one that is lowest at a charge of −1, by 0.20 eV in PBEsol. Its other charges were started only there, and on another site its levels may differ.", "N₂ is taken as no richer than at 1000 K and 1 bar, and all else is at 0 K.", "Only the nearest neighbours are listed, so longer bonds may be left out.", "The remaining notes are on the crystal's structure and ground state.", "r²SCAN puts Cu's and Ag's filled d levels too high, so such a compound's gap is typically 0.6 to 1.1 eV too narrow, and can close."], "caution": "Some of these results are doubtful; see the notes after them.", "structure": {"cell": {"a": 9.576, "b": 4.198, "c": 10.783}, "sites": [["Ba", "4c", 0.2414, 0.25, 0.1772], ["Cu", "4c", 0.0555, 0.25, 0.8885], ["Cu", "4c", 0.0783, 0.25, 0.4572], ["Se", "4c", 0.341, 0.25, 0.4608], ["Se", "4c", 0.4788, 0.25, 0.8309]], "relaxed_in": "r²SCAN", "starting_structure": "a measured one from the Crystallography Open Database"}, "values": {"host_band_gap_eV": 1.69, "stable_charges": [0, -1], "further_charges_may_be_stable": true, "transition_levels": [{"charges": "0/-1", "above_valence_band_eV": null, "below_conduction_band_eV": null}], "formation_energy_with_fermi_level_at_valence_band_top_eV": {"0": null, "-1": 4.19}, "formation_energy_with_fermi_level_in_mid_gap_eV": 3.34, "growth_for_these_energies": {"favours_the_defect": "most", "chemical_potentials_from_elements_at_0_K_eV": {"N": -1.03, "Se": -0.48}, "in_equilibrium_with": ["elemental Cu", "N₂ gas at 1000 K and 1 bar", "solid Cu₃Se₂ from the Materials Project"]}}, "ground_state": {"method": "r²SCAN", "program": "our DFT code", "energy_above_hull_meV_per_atom": 1, "magnetic_order": "none"}, "notes_on_the_results": {"notes": ["Aligned by the mean electrostatic potential, HSE06's valence-band top lies 0.58 eV below r²SCAN's, and its conduction-band bottom 0.12 eV above r²SCAN's, whose gap is 0.98 eV with the supercell's settings. Unless it is said below, a deep level stays put while those edges move, so its depth changes by that edge's shift.", "The level (0/−1) isn't settled: at a charge of 0, the search for a trapped hole found only one that has at most a quarter of its orbital on any one atom, and whose depth this method can't give. It isn't known whether the defect can turn positive.", "At a charge of −1, it has 4 Cu at 1.96 to 2.00 Å and 3 Ba at 2.98 to 3.22 Å, where Se had 4 Cu at 2.45 to 2.62 Å and 3 Ba at 3.20 to 3.24 Å, and 3 Cu atoms have moved 0.6 to 0.8 Å towards the defect's site.", "These further numbers aren't settled. A state at a charge of 0 isn't counted, since a carrier might trap itself more deeply. If it is counted, then by r²SCAN's own states, at +1, 0 and −1, (0/−1) lies 0.01 eV above the valence-band top. A carrier in a wide orbital is counted from its band edge there, and moves with it from r²SCAN to HSE06. The energy of a hole in a wide orbital depends on the cell. At its one k-point, the perfect crystal's highest filled level lies 0.23 eV below the valence-band top. At a charge of 0 the search for a trapped hole found one that is bound by 0.26 eV, but only 17% of it lies on its leading atom. The distortion that traps the hole costs 0.17 eV, so that its light would peak at 1.26 eV.", "These numbers aren't settled, and are only for information. With the Fermi level at the valence-band top, the formation energy came out at 4.16 eV or less at a charge of 0. A bound isn't a run's energy, but that of the next charge with a weakly bound carrier added.", "With the Fermi level at the valence-band top, the formation energy is 4.42 eV at a charge of +1. By these runs that charge is never stable, and in a larger cell the defect may not keep it.", "The remaining notes are on the crystal's structure and ground state.", "An estimate puts this formula's other structure higher. It rests on a stored DFT result in our DFT code's r²SCAN+D3, shifted by a fit to the scale of our DFT code's r²SCAN. Only the shift depends on a structure that a learned potential relaxed."]}, "run_times": {"this_property": ["Our DFT code, r²SCAN single point (20 atoms, 24 k-points): 17 s on 4 vCPUs (AMD EPYC).", "Our DFT code, HSE06 single point (20 atoms, 63 k-points): 2.5 min on 32 vCPUs (AMD EPYC).", "Our DFT code, r²SCAN single point with band energies (20 atoms, 63 k-points, bands at 4 k-points): 33 s on 4 vCPUs (AMD EPYC).", "Our DFT code, r²SCAN DFPT Γ-point phonons, permittivity and Born charges with their ground state (20 atoms, 60 k-points, 220-point k-mesh for the density and further k-points of its own for the field's response): 11 min on 16 vCPUs (AMD EPYC).", "pydefect, finite-size charge corrections, 14 runs: 2 to 3 s each on 4 vCPUs (Intel Xeon), summing to 34 s.", "Its runs, timed or not, include those on the perfect crystal, and any on an element, but not those behind its hull of competing phases."]}}